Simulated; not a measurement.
{"property": "how strain changes a hop's barrier", "host": "zinc-blende CdTe", "formula": "CdTe", "defect": "an interstitial Cu", "symbol": "Cu_i", "method": "Plane-wave PAW DFT, in a supercell of 256 sites with one k-point away from Γ, Gaussian smearing of 0.01 eV and no symmetry, at 0 K and without vibrations, dispersion or spin–orbit coupling. The starts are the lowest form and the highest saddle of the lowest path for long-range travel that a search with elastic bands had found in r²SCAN, without strain and with an older build. r²SCAN relaxed the atoms to 0.005 eV/Å without strain, and to 0.01 at each strain of the series. The saddle, to twice those forces, came from a minimum-mode search that tested its curvature and order once but not its ends, and was mostly followed by relaxations across that mode and our own Newton steps along it. HSE06 and PBEsol each moved the atoms again, without strain. Each method has its own lattice and elastic constants, and its cutoff's middle is 450 eV in r²SCAN, 390 eV in HSE06 and 390 eV in PBEsol. Each relaxed cell was searched for lower electronic states. A strained one starts from the unstrained structure and magnetic order, so another form may come lower under strain. Dipoles come from the stress less the perfect supercell's, averaged over the defect's own symmetry. Charged formation energies have Kumagai and Oba's correction, with r²SCAN's static permittivity and its slope in the strain. Their dipoles take the band edge's own slope, in place of the program's estimated offset. A barrier is a plain difference of energies.", "known_error": "This kind missed its check against measurements. The main methods missed five measured migration volumes, all small, by 93% of their mean size on average. Only one was in a host with a gap, germanium, where r²SCAN has the right sign but over twice the size. No saddle's anisotropy was checked. A migration volume can depend on the supercell's size, mostly in oxides and Ge. In r²SCAN a larger supercell changed 13 of 77 migration volumes by over 10% and 0.5 Å³, with a median of 19% among those. Ten of them were among the 32 in oxides, and two among the five in Ge.", "definitions": "Strain and stress are positive in tension. The conventional cell's a lies along x and its b in the plane of x and y, and tensors are listed as xx, yy, zz, yz, xz and xy. The elastic dipole is minus the formation energy's slope in the strain, with the atoms' chemical potentials fixed. The relaxation volume is that energy's slope in the pressure, where 1 Å³ is 6.24 meV/GPa. It's the crystal's change of volume at a fixed number of sites. An atom's listed neighbours are only its nearest, and may leave out bonds that are over about a tenth longer. A charged defect's values depend on where its electrons go, and have the Fermi level tied to the valence band's top unless they name the conduction band. Where a strain splits either edge, dipoles and slopes take its mean. The barrier is the saddle's energy over the lowest form's, which needn't lie beside it, and leaves out the defect's formation. The migration dipole is the saddle's less the mean over the lowest form's orientations, and a positive migration volume means that pressure raises the barrier. Under biaxial strain the crystal is a film on the named plane with a free face, and under uniaxial stress a bar along the named direction with free sides, both by linear elasticity. Slopes are for the printed orientation under each equivalent plane or direction. The series takes at each sign the one that lowers the energy most, as if the defect could turn, and does so for the form and the saddle separately, so it gives the easiest copy of this hop, which needn't be enough for long-range travel. The barrier's slopes hold only while a strain splits the lowest form's orientations by less than kT.", "notes": ["Another form lay within 0.15 eV of the lowest, and could fall below it under strain.", "This charge needn't be the stable one at a given Fermi level."], "host_crystal": {"space_group": "F-43m", "a_b_c_Å": {"r²SCAN": [6.557, 6.557, 6.557], "HSE06": [6.564, 6.564, 6.564], "PBEsol": [6.489, 6.489, 6.489]}, "volume_per_atom_Å3": {"r²SCAN": 35.25, "HSE06": 35.35, "PBEsol": 34.16}, "bulk_modulus_GPa": {"r²SCAN": 40, "HSE06": 40, "PBEsol": 41}, "elastic_constants_in_r²SCAN_GPa": {"C11": 52, "C12": 35, "C44": 20}, "band_gap_eV": {"r²SCAN": 1.17, "HSE06": 1.5, "PBEsol": 0.65}, "gap_under_pressure_meV_per_GPa": {"r²SCAN": 79.7, "HSE06": 86.0, "PBEsol": 70.5}}, "lowest_form": {"charge": 1, "net_spin_μB": 0, "structure_in_r²SCAN": {"point_group_within_0.04_Å": "3m", "in_words": "One Cu lies between the sites, with 3 Te at 2.64 Å and 3 Cd at 2.92 Å.", "nearest_atoms_Å": ["Cu 0.00 0.00 0.00", "Te -0.98 2.25 -0.98", "Te -0.98 -0.97 2.25", "Te 2.25 -0.98 -0.98", "Cd 0.64 0.64 -2.77", "Cd 0.64 -2.77 0.64", "Cd -2.77 0.64 0.64"]}, "Bader_charges_and_volumes_in_r²SCAN": "Cu +0.23 e and 18.0 Å³; the perfect host's Cd +0.62 e and 24.9 Å³; the perfect host's Te -0.62 e and 45.6 Å³", "elastic_dipole_eV": {"r²SCAN": [3.2, 3.2, 3.2, 0.8, 0.8, 0.8], "HSE06": [3.4, 3.4, 3.4, 0.6, 0.6, 0.6], "PBEsol": [3.2, 3.2, 3.2, 0.8, 0.8, 0.8]}, "relaxation_volume_Å3": {"r²SCAN": 12.6, "HSE06": 13.7, "PBEsol": 12.3}, "relaxation_volume_with_the_Fermi_level_at_the_conduction_band_Å3": {"r²SCAN": 25.4, "HSE06": 27.5, "PBEsol": 23.6}}, "saddle": {"charge": 1, "net_spin_μB": 0, "structure_in_r²SCAN": {"point_group_within_0.04_Å": "m", "in_words": "One Cu lies between the sites, with 1 Cd at 2.53 Å, 2 Te at 2.62 Å and 1 Te at 2.92 Å. The host's other largest moves are Cd by 0.62 Å and Te by 0.45 Å.", "nearest_atoms_Å": ["Cu 0.00 0.00 0.00", "Cd 1.31 1.31 -1.71", "Te -0.61 2.54 0.29", "Te 2.54 -0.61 0.29", "Te -0.61 -0.61 -2.79", "Te 2.88 2.88 -3.20"]}, "Bader_charges_and_volumes_in_r²SCAN": "Cu +0.26 e and 17.4 Å³", "elastic_dipole_eV": {"r²SCAN": [2.6, 2.6, 2.4, -1.0, -1.0, 1.2], "HSE06": [2.4, 2.4, 2.3, -0.9, -0.9, 1.0], "PBEsol": [2.3, 2.3, 1.9, -0.8, -0.8, 1.2]}, "relaxation_volume_Å3": {"r²SCAN": 10.1, "HSE06": 9.6, "PBEsol": 8.3}, "relaxation_volume_with_the_Fermi_level_at_the_conduction_band_Å3": {"r²SCAN": 22.9, "HSE06": 23.4, "PBEsol": 19.6}}, "hop": {"largest_moves_between_its_ends": "Cu by (2.0, -1.2, 3.3) Å", "barrier_eV": {"r²SCAN": 0.44, "HSE06": 0.44, "PBEsol": 0.4}, "migration_dipole_eV": {"r²SCAN": [-0.6, -0.6, -0.8, -1.0, -1.0, 1.2], "HSE06": [-1.0, -1.0, -1.1, -0.9, -0.9, 1.0], "PBEsol": [-0.9, -0.9, -1.3, -0.8, -0.8, 1.2]}, "migration_volume_Å3": {"r²SCAN": -2.5, "HSE06": -4.2, "PBEsol": -4.0}, "slopes_of_the_barrier": {"meV_per_%_of_biaxial_strain": {"(0 0 1)": {"r²SCAN": 1, "HSE06": 5, "PBEsol": 0}, "(0 1 0), (1 0 0)": {"r²SCAN": 6, "HSE06": 9, "PBEsol": 10}}, "meV_per_%_of_strain_under_uniaxial_stress": {"[1 1 0]": {"r²SCAN": -11, "HSE06": -8, "PBEsol": -11}, "[1 -1 0], [0 1 1], [1 0 1]": {"r²SCAN": 12, "HSE06": 13, "PBEsol": 13}, "[1 0 -1], [0 1 -1]": {"r²SCAN": -7, "HSE06": -5, "PBEsol": -3}}}, "classical_rates_with_an_assumed_prefactor_of_1e13_per_s": {"at_400_°C": {"log10_of_hops_per_s": {"r²SCAN": 9.7, "HSE06": 9.7, "PBEsol": 10.0}, "factor_at_1_GPa_of_pressure": {"r²SCAN": 1.3, "HSE06": 1.6, "PBEsol": 1.5}, "range_of_the_methods_in_decades": 0.3}}}, "agreement_of_the_methods": "Each of the defect's volumes and slopes has 3 methods. Of the 8 that aren't close to zero, they agree on every sign, and their range is a median 17% of the largest size.", "series_in_r²SCAN": {"hydrostatic_pressure": {"volume_change_%": [-1.5, 0.0, 1.5], "pressure_GPa": [0.63, 0.0, -0.58], "lowest_form": {"mean_distance_from_Cu_to_its_3_nearest_Te_Å": [2.636, 2.642, 2.648]}, "saddle": {"mean_distance_from_Cu_to_its_1_nearest_Cd_Å": [2.538, 2.527, 2.516]}, "barrier_eV": [0.426, 0.437, 0.445]}, "biaxial_strain_on_(0 0 1)_unless_another_is_named": {"strain_%": [-2.0, -1.0, 0.0, 1.0, 2.0], "stress_GPa": [-0.84, -0.41, 0.0, 0.38, 0.74], "volume_change_per_unit_strain": 0.65, "lowest_form": {"mean_distance_from_Cu_to_its_3_nearest_Te_Å": [2.637, 2.639, 2.642, 2.645, 2.647]}, "saddle": {"plane": ["(0 1 0)", "(0 1 0)", null, "(0 0 1)", "(0 0 1)"], "mean_distance_from_Cu_to_its_1_nearest_Cd_Å": [2.537, 2.532, 2.527, 2.523, 2.519]}, "barrier_eV": [0.414, 0.428, 0.437, 0.435, 0.428]}, "uniaxial_stress_along_[1 1 0]_unless_another_is_named": {"strain_%": [-1.0, 0.0, 1.0], "stress_GPa": [-0.4, 0.0, 0.39], "volume_change_per_unit_strain": 0.33, "lowest_form": {"direction": ["[1 -1 0]", null, "[1 1 0]"], "mean_distance_from_Cu_to_its_3_nearest_Te_Å": [2.638, 2.642, 2.641]}, "saddle": {"direction": ["[1 -1 0]", null, "[1 1 0]"], "mean_distance_from_Cu_to_its_1_nearest_Cd_Å": [2.529, 2.527, 2.525]}, "barrier_eV": [0.432, 0.437, 0.432]}}, "run_times": ["r²SCAN relaxation and search for lower states of the perfect supercell, in the DFT code (256 atoms): 874 s on 32 vCPUs (Intel Xeon).", "r²SCAN relaxation and search for lower states, in the DFT code (257 atoms): 941 s on 32 vCPUs (Intel Xeon 6975P-C).", "r²SCAN relaxations and searches for lower states under strain of the perfect supercell, in the DFT code, 5 runs (256 atoms): 649 to 2,309 s each on 32 vCPUs (AMD EPYC, AMD EPYC 9755).", "r²SCAN relaxations and searches for lower states under strain, in the DFT code (257 atoms): 8,212 s on 32 vCPUs (AMD EPYC 9755).", "r²SCAN saddle search and search for lower states, in the DFT code (257 atoms): 2,985 s on 32 vCPUs (AMD EPYC 9755).", "r²SCAN saddle searches and searches for lower states under strain, in the DFT code (257 atoms): 7,463 s on 32 vCPUs (Intel Xeon 6975P-C).", "HSE06 relaxation and search for lower states of the perfect supercell, in the DFT code (256 atoms): 171 s on one H100.", "HSE06 relaxation and search for lower states, in the DFT code (257 atoms): 194 s on one H100.", "HSE06 saddle search and search for lower states, in the DFT code (257 atoms): 219 s on one H100.", "PBEsol relaxation and search for lower states of the perfect supercell, in the DFT code (256 atoms): 576 s on 32 vCPUs (AMD EPYC 9755).", "PBEsol relaxation and search for lower states, in the DFT code (257 atoms): 616 s on 32 vCPUs (AMD EPYC 9755).", "PBEsol saddle search and search for lower states, in the DFT code (257 atoms): 1,014 s on 32 vCPUs (AMD EPYC 9755)."]}